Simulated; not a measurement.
{"material": "amorphous B₅₃Si₄₇ oxide", "family": "silicate glasses and oxynitrides", "design": {"base": "B", "second": "Si", "second_percent": 47, "third": null, "third_percent": 0, "fourth": null, "fourth_percent": 0, "nitrogen": 0}, "nominal_atomic_percent": {"B": 19.38, "O": 63.44, "Si": 17.18}, "method": "The learned potential PET-MAD-S 1.6 cooled 6 melts of about 101 atoms (starting temperature 4000 to 4500 K) at 110 to 120 K/ps, with its pressure corrected to DFT's, to 45% of their starting temperature, and then to 300 K in a few ps. r²SCAN+rVV10 then relaxed each glass's atoms and volume at 0 K. Springs kept the hot anions from pairing. So fast a quench leaves more disorder than a real glass has, and the composition may really crystallise or unmix. VASP then calculated the cells in r²SCAN+rVV10 at one k-point, without spin. A cell counts as relaxed if no force is over 0.15 eV/Å. A learned potential proposes how the ions follow a strain or a field, and directions in which it slides are pinned. That can leave one cell's modulus a fifth too high. The moduli are Voigt's averages, an upper bound. Neighbours are counted within 1.32 times the cation's usual distance to its three nearest anions, and their means are over the cations. The mean bond length averages each kind of bond's median. The formation energy is from the elements' crystals and molecules, whose runs had their own cutoff and k-meshes, with no correction. The electrons' responses are plain r²SCAN's. The spectrum is of independent electrons on a finer mesh, with the empty bands raised by HSE06's shift. Tauc's line is fitted where α is 30,000 to 200,000 per cm, and no gap is given where it ends well below the cells' lowest transitions. The index is at 633 nm, from ε∞ in a finite field, with that spectrum's dispersion.", "check_against_measurements": {"summary": "Against measurements on dense films and bulk glasses of oxides and oxynitrides, this method's mean error, and its root-mean-square error in a change, were: density 1% low and 5% (45 cases); Young's modulus 18% low and 21% (29 cases); index 1% high and 3% (34 cases); dielectric constant κ 3% low and 37% (76 cases); Tauc gap 13% low and 23% (31 cases, and 1 with no value). Over amorphous materials of all sorts, they were 1% high and 2% for 50 bond lengths, and 1% high and 13% for 53 coordination numbers. No formation energy or thermal conductivity was compared.", "properties": {"density": {"bar": "met", "least_change_taken_as_resolved": "12%"}, "Young's modulus": {"bar": "missed, with an error in a change of 21% (23% among films), against a bar of 11% and 64% for predicting no change", "least_change_taken_as_resolved": "26%"}, "refractive index": {"bar": "missed, with an error in a change of 4.1% among films, against a bar of 3.5% and 19% for predicting no change", "least_change_taken_as_resolved": "7%"}, "dielectric constant κ": {"bar": "missed, with an error in a change of 37% (45% among films), against a bar of 15% and 90% for predicting no change", "least_change_taken_as_resolved": "57%"}, "Tauc gap": {"bar": "missed, with an error in a change of 23%, against a bar of 9% and 39% for predicting no change", "least_change_taken_as_resolved": "26%"}, "mean bond length": {"bar": "missed, with an error in a change of 2.7% among films, against a bar of 2% and 22% for predicting no change", "least_change_taken_as_resolved": "4%"}, "mean coordination number": {"bar": "missed, with an error in a change of 13% (15% among films), against a bar of 10% and 69% for predicting no change", "least_change_taken_as_resolved": "17%"}}}, "density_g_per_cm3": {"mean": 2.037, "standard_error": 0.037, "cells": 6}, "youngs_modulus_gpa": {"mean": 37.22, "standard_error": 2.035, "cells": 6}, "refractive_index": {"mean": 1.456, "standard_error": 0.008, "cells": 4}, "static_dielectric_constant": {"mean": 3.524, "standard_error": 0.068, "cells": 4}, "tauc_gap_ev": {"mean": 8.147, "standard_error": 0.085, "cells": 4}, "mean_coordination": {"mean": 3.464, "standard_error": 0.01, "cells": 6}, "mean_bond_length_angstrom": {"mean": 1.503, "standard_error": 0.001, "cells": 6}, "formation_energy_ev_per_atom": {"mean": -2.747, "standard_error": 0.008, "cells": 6}, "reuss_lower_bound_on_youngs_modulus_gpa": 30.203, "neighbours": {"B": {"O": {"number": 2.992, "median_distance_angstrom": 1.367}}, "O": {"B": {"number": 0.917, "median_distance_angstrom": 1.367}, "Si": {"number": 1.081, "median_distance_angstrom": 1.618}}, "Si": {"O": {"number": 4.0, "median_distance_angstrom": 1.618}}}, "spectrum": {"note": "Near and below the gap it includes the defect states that so fast a quench leaves.", "photon_energy_ev": [7.1, 7.6, 8.1, 8.6, 9.1, 9.6, 10.1, 10.6, 11.1], "epsilon_2": [0.0, 0.007, 0.016, 0.099, 0.418, 0.901, 1.454, 1.704, 1.728]}, "notes_on_the_results": {"remarks": ["HSE06's highest filled and lowest empty levels at Γ, which may be a defect's, lie 7.42, 7.54, 6.97, 7.55 eV apart in the cells. It puts the six levels on each side of the gap 1.14 eV further apart, on average, than r²SCAN does.", "Tauc's line is fitted to the cells' mean r²SCAN spectrum of independent electrons, raised by that much, where α is 30,000 to 200,000 cm⁻¹. α first reaches 10,000 cm⁻¹ at 8.45 eV and 100,000 cm⁻¹ at 9.10 eV.", "The cells' own indices are 1.432, 1.468, 1.467, 1.457, and those cells' mean density is 2.009 g/cm³."]}, "run_times": ["melt and quench on the learned potential PET-MAD-S 1.6 (with VASP's single points, to correct its pressure), 4 runs (101 to 104 atoms): 3,390 to 3,725 s each on 4 vCPUs (Intel Xeon).", "r²SCAN+rVV10 relaxation in VASP, 6 runs (96 to 104 atoms): 247 to 1,153 s each on 16 vCPUs (AMD EPYC, Intel Xeon).", "r²SCAN response to a field in VASP, 4 runs (101 to 104 atoms): 919 to 1,781 s each on 16 vCPUs (AMD EPYC).", "r²SCAN response to a field in VASP (again, by damped steps, as the Born charges had missed their sum rule), 3 runs (101 to 104 atoms): 1,245 to 2,632 s each on 16 vCPUs (AMD EPYC, Intel Xeon).", "r²SCAN+rVV10 force constants in VASP, 4 runs (101 to 104 atoms): 441 to 637 s each on 16 vCPUs (AMD EPYC, Intel Xeon).", "r²SCAN+rVV10 elastic constants in VASP, 6 runs (96 to 104 atoms): 636 to 1,100 s each on 16 vCPUs (AMD EPYC, Intel Xeon).", "HSE06 levels in VASP, 4 runs (101 to 104 atoms): 143 to 245 s each on 16 vCPUs (AMD EPYC).", "r²SCAN optical spectrum in VASP, 4 runs (101 to 104 atoms): 465 to 765 s each on 16 vCPUs (AMD EPYC, Intel Xeon).", "melt and quench on the learned potential PET-MAD-S 1.6, 2 runs (96 to 104 atoms): 4,275 to 4,568 s each on 4 vCPUs (AMD EPYC)."]}